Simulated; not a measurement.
{"formula": "BiGeTe3", "space_group": "P-31m", "property": "spin–orbit splittings at the band edges", "method": {"name": "r²SCAN with spin–orbit coupling", "program": "dft", "known_error": "In our tests on 11 semiconductors with no atom heavier than tellurium, r²SCAN's split-off energies were typically 5% under the measured ones (in Carrier and Wei, arXiv:cond-mat/0403409), while its gaps are usually too narrow, and its spin splittings have had only one test against measurement (Sakano et al., arXiv:1205.3005)."}, "notes": ["The bands, and so the gap, were made self-consistent with spin–orbit coupling, with no atom moved.", "The remaining notes are on the crystal's structure and ground state.", "Without spin–orbit coupling, the gap in r²SCAN+rVV10 of a compound of Pb, Bi or Po can be far wider than the real one, as it is in PbTe and Bi₂Te₃.", "With spin–orbit coupling a gap in r²SCAN+rVV10 is usually too narrow, so it needn't be nearer the real one than the gap without."], "structure": {"cell": {"a": 7.359, "c": 7.258}, "sites": [["Bi", "2c", "1/3", "2/3", 0], ["Ge", "2e", 0, 0, 0.1661], ["Te", "6k", 0.3349, 0, 0.277]], "relaxed_in": "r²SCAN+rVV10", "starting_structure": "a calculated one, made by putting other elements into a structure from the Materials Project or the Crystallography Open Database and relaxing it with the learned potential PET-OMat"}, "values": {"r²SCAN_gap_without_the_coupling_eV": 0.5, "r²SCAN_gap_with_the_coupling_eV": 0.0}, "ground_state": {"method": "r²SCAN+rVV10", "program": "dft", "energy_above_hull_meV_per_atom": 0, "magnetic_order": "none"}, "notes_on_the_results": {"notes": ["With the coupling any gap is under 0.05 eV in this functional, so there are no band edges to tell of.", "HSE06 with the coupling keeps a gap, of 0.08 eV."]}, "run_times": {"this_property": ["r²SCAN single point, 2 runs (10 atoms): 6 s (36 k-points) and 9 s (5×5×5 k-mesh) on 4 vCPUs (AMD EPYC).", "r²SCAN single point with band energies (10 atoms, 81 k-points, bands at 66 k-points): 9 s on 16 vCPUs (AMD EPYC).", "r²SCAN single point with band energies, 2 runs (10 atoms, 81 k-points): 10 s (bands at 22 k-points) and 10 s (bands at 21 k-points) on 4 vCPUs (AMD EPYC).", "r²SCAN+SOC single point with band energies (10 atoms, 4×4×4 k-mesh, with a search for the band edges over many further k-points): 12 s on 16 vCPUs (AMD EPYC).", "Together these used 7.9 vCPU-minutes."]}}